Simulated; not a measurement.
{"formula": "CaRhF6", "space_group": "C2/m", "property": "a calculation that gave no result", "of": {"calculation": "magnetocrystalline anisotropy", "settings": {"functional": "r2SCAN", "self-consistent": false}}, "method": {"name": "magnetocrystalline anisotropy, for the crystal as relaxed in r²SCAN", "program": "dft"}, "notes": ["The remaining notes are on the crystal's structure and ground state.", "r²SCAN can choose the wrong magnetic order, or give one to a crystal that really has none."], "caution": "The crystal's structure or ground state is in some doubt; see the notes after the results.", "structure": {"cell": {"a": 9.733, "b": 5.849, "c": 5.594, "beta": 125.82}, "sites": [["Ca", "2a", 0, 0, 0], ["Rh", "2d", 0, 0.5, 0.5], ["F", "4i", 0.27, 0, 0.3917], ["F", "8j", 0.0613, 0.2708, 0.7856]], "relaxed_in": "r²SCAN", "starting_structure": "a calculated one from the Alexandria database"}, "ground_state": {"method": "r²SCAN", "program": "dft", "energy_above_hull_meV_per_atom": 7, "magnetic_order": "antiferromagnetic"}, "notes_on_the_results": {"notes": ["The anisotropy is not settled, since second variation couldn't be solved, and self-consistent runs alone aren't made for an order of so low a symmetry. The finest k-mesh has 64 points, with a smearing of 0.05 eV.", "The remaining notes are on the crystal's structure and ground state.", "The crystal's relaxation moved far from the starting structure.", "The crystal lies 7 meV per atom above another structure of this formula, one from the Materials Project in space group R-3.", "Without a U, the gap in r²SCAN of a compound with moments on an open d shell can be several times too narrow.", "The ground state leaves out spin–orbit coupling, which is strong on Rh, and can change or remove the moments, and with them the order and any gap."]}, "run_times": {"this_calculation": ["r²SCAN single point with force-theorem magnetic anisotropy, stopped by an error (16 atoms, 64 k-points, spin-polarised): 63 s on 16 vCPUs (AMD EPYC).", "r²SCAN single point (16 atoms, 64 k-points, spin-polarised): 33 s on 16 vCPUs (AMD EPYC).", "pymatgen, Ewald sums of magnetic dipoles: 1 s on 4 vCPUs (Intel Xeon).", "Together these used 26 vCPU-minutes."]}}